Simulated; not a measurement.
{"series": "CH3C(CH3)NC(CH3)N*, on the clean faces of conductors", "what_changes": "the face", "about": "These values are gathered from the members' own records, and the series may have further members that aren't given here. A pair of members is compared in the methods that have both. The methods disagree on it if two put it in opposite orders, each by more than any stated margin, and it's otherwise too close to tell if one is within that margin. Signs are counted likewise. A percentage is null where the mean size is within the margin. Agreement between methods doesn't show that they're right.", "quantities": [{"quantity": "the energy of 5 CH4(g) + 2 NH3(g) → CH3C(CH3)NC(CH3)N* + 8.5 H2(g), in eV", "methods_and_checks": ["Plane-wave PAW DFT. rev-vdW-DF2 made the structures and vibrations, from starts that learned potentials proposed, and r²SCAN+rVV10, optB88-vdW and RPBE are single points on those structures. optB88-vdW is close kin to rev-vdW-DF2, so their agreement shows little, and RPBE has no dispersion, so it binds large fragments too weakly. A star marks what is adsorbed. Each fragment is alone in its cell on a clean face, where a film that grows is crowded and rough. Energies are electronic, with no zero-point energy unless they say so. Against 9 binding energies of H, O and small molecules on Ru, Rh and Ir, derived from measurements, the mean absolute error was 0.33 eV (29% of the mean size) in rev-vdW-DF2, 0.49 (43%) in r²SCAN+rVV10, 0.33 (29%) in optB88-vdW and 0.29 (25%) in RPBE. In rev-vdW-DF2, all of them were too strong. RPBE's error is mostly that of NH₃ and two alkanes, which it binds too weakly or not at all. In rev-vdW-DF2, 7 differences between them of over 0.2 eV (0.61 on average) were 25% off, and 100% had the right sign. So rev-vdW-DF2 missed our pass mark (0.2 eV and 25%, with differences under 50% off and 85% right in sign). Trends between faces are barely tested. No measured case had a halogen, a precursor or a large ligand, or was on Mo or a compound."], "members": [{"member": "CoSi(100)", "note": "It has a moment, but r²SCAN+rVV10 would make the whole slab a magnet. So that method ran without spin, and its energy includes rev-vdW-DF2's change with spin, of -0.00 eV.", "rev-vdW-DF2": 4.18, "r²SCAN+rVV10": 4.83, "optB88-vdW": 4.05, "RPBE": 6.37}, {"member": "Cu(111)", "rev-vdW-DF2": 5.17, "r²SCAN+rVV10": 5.65, "optB88-vdW": 4.98, "RPBE": 7.19}, {"member": "NiAl(110)", "rev-vdW-DF2": 4.41, "r²SCAN+rVV10": 4.96, "optB88-vdW": 4.27, "RPBE": 6.76}], "agreement": {"margin": 0.05, "all methods but RPBE": {"on_each_member's_sign": {"agree": 3, "disagree": 0}, "on_each_pair's_order": {"agree": 3, "disagree": 0}}, "all methods": {"on_each_member's_sign": {"agree": 3, "disagree": 0}, "on_each_pair's_order": {"agree": 3, "disagree": 0}}, "r²SCAN+rVV10 against rev-vdW-DF2": {"on_each_member's_sign": {"agree": 3, "disagree": 0}, "on_each_pair's_order": {"agree": 3, "disagree": 0}, "mean_difference": 0.56, "mean_absolute_difference_as_percent_of_the_mean_size": 12.2, "mean_absolute_difference_in_changes_between_members_as_percent_of_their_mean_size": 17.2}, "optB88-vdW against rev-vdW-DF2": {"on_each_member's_sign": {"agree": 3, "disagree": 0}, "on_each_pair's_order": {"agree": 3, "disagree": 0}, "mean_difference": -0.153, "mean_absolute_difference_as_percent_of_the_mean_size": 3.3, "mean_absolute_difference_in_changes_between_members_as_percent_of_their_mean_size": 6.1}, "RPBE against rev-vdW-DF2": {"on_each_member's_sign": {"agree": 3, "disagree": 0}, "on_each_pair's_order": {"agree": 3, "disagree": 0}, "mean_difference": 2.19, "mean_absolute_difference_as_percent_of_the_mean_size": 47.7, "mean_absolute_difference_in_changes_between_members_as_percent_of_their_mean_size": 33.3}}}]}